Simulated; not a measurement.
{"material": "amorphous Sc₀.₇Zr₀.₃O₁.₆₅ on In₂AsP", "family": "amorphous insulators on silicon, germanium and other cubic channels", "design": {"channel": "In2AsP", "host": "Sc", "guest": "Zr", "share": 0.3, "nitrogen": 0}, "what": "one cell of amorphous Sc₀.₇Zr₀.₃O₁.₆₅", "formula": "Sc28Zr12O66", "method": "Quenched from the melt with the learned potential PET-MAD, which also gave the vibrations, and relaxed with its cell in r²SCAN (our DFT code). The gap with vibrations is from one snapshot, so its difference from the gap at rest is noisy. A gap is at Γ. It passes over one filled level for every 20 anions, and up to as many empty ones that are spread over fewer than ten atoms. The optical permittivity is from r²SCAN in VASP.", "check_against_measurements": {"summary": "This method failed its check, against internal photoemission from one group on 12 channels and photoemission from seven groups on silicon. Between channels, a change in the insulator's conduction edge over the channel's valence edge was 0.68 eV off (root mean square), where 0.5 was allowed and predicting no change gives 0.70. A change of insulator was 0.69 eV off for electrons, against 0.64, and 0.87 for holes, against 0.92. Without silica, both were about twice as far off as predicting no change. Against internal photoemission, the conduction edges of insulators other than silica lay 0.5 eV too low on silicon, on average, and 0.5 eV too high on germanium. Barriers for holes were 0.7 eV too high on average, and Al₂O₃'s and HfO₂'s on silicon 0.9 to 2.3 eV too high. Nine of the alloy channels weren't compared, SiGe among them. The channel's gap, which the barrier for electrons subtracts, is unchecked, as are the density, the permittivity and the bonds.", "properties": {}}, "caveats": ["By our own rule, a cell is partly crystallised if its cations' strongest Bragg peak is over half a perfect crystal's. Glassy ones have 0.15 to 0.4 of it, and some lie between.", "The hybrid's gaps of these glasses can miss those of real films by about 2 eV either way. Silica's is 9.9 eV against a measured 8.9 (Afanas'ev and Stesmans, 2000)."], "quench_ps": 14.7, "partly_crystallised": false, "density_g_cm3": 4.225, "optical_permittivity_zz": 4.257, "gap_ev": {"r2scan": 4.091, "hse06": 5.23, "dielectric_dependent_pbe0": 5.846, "dielectric_dependent_pbe0_with_vibrations": 5.503}, "cations": {"Sc": {"anions_around": 5.929, "median_bond_angstrom": 2.117}, "Zr": {"anions_around": 6.333, "median_bond_angstrom": 2.109}}, "largest_force_left_ev_angstrom": 0.062, "structure_from_learned_potential": {"lattice_angstrom": [[11.038, 0.0, 0.0], [0.0, 11.038, 0.0], [0.0, 0.0, 11.038]], "sites_fractional": [["O", 0.2982, 0.4783, 0.1467], ["O", 0.1302, 0.7234, 0.221], ["O", 0.7506, 0.9078, 0.4089], ["O", 0.3874, 0.9523, 0.7955], ["O", 0.0236, 0.3478, 0.738], ["O", 0.31, 0.7757, 0.073], ["Zr", 0.8109, 0.9263, 0.2282], ["Zr", 0.9205, 0.5969, 0.9509], ["Sc", 0.2106, 0.7123, 0.4986], ["O", 0.955, 0.4373, 0.0322], ["Sc", 0.7221, 0.2826, 0.2139], ["O", 0.1477, 0.8103, 0.8273], ["O", 0.5581, 0.754, 0.4235], ["Zr", 0.016, 0.3227, 0.3379], ["Zr", 0.3973, 0.0874, 0.9272], ["O", 0.0666, 0.4845, 0.2604], ["Sc", 0.6622, 0.6214, 0.2067], ["Zr", 0.1946, 0.9698, 0.7308], ["O", 0.5908, 0.5006, 0.822], ["O", 0.2439, 0.4311, 0.8515], ["Sc", 0.7745, 0.4475, 0.4363], ["Sc", 0.4859, 0.8102, 0.0776], ["Sc", 0.4769, 0.618, 0.5228], ["O", 0.9225, 0.3585, 0.5151], ["O", 0.3581, 0.2439, 0.546], ["O", 0.489, 0.658, 0.182], ["Sc", 0.7205, 0.5799, 0.7387], ["O", 0.1852, 0.5575, 0.6361], ["O", 0.57, 0.798, 0.9194], ["O", 0.515, 0.0332, 0.3735], ["Sc", 0.6583, 0.1073, 0.0226], ["O", 0.0171, 0.9633, 0.6854], ["O", 0.7477, 0.6011, 0.0442], ["O", 0.868, 0.8057, 0.5929], ["Zr", 0.2156, 0.1405, 0.476], ["O", 0.3241, 0.1793, 0.0789], ["Sc", 0.6634, 0.4398, 0.9793], ["O", 0.1147, 0.9589, 0.122], ["O", 0.8446, 0.1853, 0.7753], ["Sc", 0.1491, 0.1272, 0.0765], ["O", 0.8216, 0.0793, 0.5672], ["O", 0.795, 0.6351, 0.3469], ["O", 0.6221, 0.438, 0.1711], ["Zr", 0.7287, 0.7373, 0.495], ["Sc", 0.9921, 0.5123, 0.6191], ["Sc", 0.4343, 0.8873, 0.4619], ["Sc", 0.4263, 0.1129, 0.231], ["O", 0.3765, 0.6358, 0.814], ["O", 0.8102, 0.5626, 0.5801], ["O", 0.3176, 0.01, 0.576], ["Zr", 0.91, 0.307, 0.8993], ["O", 0.2608, 0.0602, 0.3166], ["Sc", 0.1282, 0.4273, 0.0964], ["Sc", 0.4458, 0.3721, 0.1471], ["O", 0.6077, 0.6956, 0.6456], ["O", 0.7741, 0.1006, 0.2766], ["O", 0.4264, 0.2888, 0.3174], ["O", 0.5842, 0.1014, 0.8531], ["O", 0.0279, 0.1283, 0.4478], ["O", 0.3766, 0.224, 0.7973], ["O", 0.5968, 0.4969, 0.4448], ["O", 0.8525, 0.3869, 0.2842], ["Sc", 0.4742, 0.78, 0.7631], ["Sc", 0.9629, 0.2054, 0.6212], ["O", 0.1272, 0.8782, 0.486], ["O", 0.6782, 0.2763, 0.3972], ["O", 0.962, 0.8664, 0.3126], ["O", 0.3199, 0.571, 0.4211], ["Zr", 0.722, 0.0514, 0.7292], ["O", 0.7847, 0.9883, 0.0543], ["Sc", 0.7493, 0.8149, 0.9717], ["Zr", 0.514, 0.3289, 0.4733], ["O", 0.7986, 0.9251, 0.8196], ["Zr", 0.1979, 0.6098, 0.8195], ["O", 0.0422, 0.6225, 0.4713], ["O", 0.3677, 0.7619, 0.5939], ["O", 0.4861, 0.999, 0.0717], ["O", 0.8178, 0.4567, 0.848], ["Sc", 0.1563, 0.8989, 0.2963], ["O", 0.004, 0.6196, 0.7729], ["O", 0.5872, 0.9756, 0.6114], ["Sc", 0.9893, 0.6457, 0.3076], ["O", 0.4907, 0.3688, 0.9748], ["Sc", 0.3112, 0.6488, 0.2216], ["O", 0.8031, 0.7019, 0.835], ["O", 0.5694, 0.1997, 0.1523], ["O", 0.1472, 0.1526, 0.6625], ["O", 0.7606, 0.2688, 0.0175], ["O", 0.1157, 0.6042, 0.9881], ["Sc", 0.1839, 0.2618, 0.8089], ["Sc", 0.9536, 0.9418, 0.5006], ["Sc", 0.9414, 0.8126, 0.7603], ["Sc", 0.4506, 0.1126, 0.6581], ["O", 0.5934, 0.2028, 0.5888], ["Sc", 0.2703, 0.4367, 0.5325], ["O", 0.6852, 0.8068, 0.1612], ["O", 0.0913, 0.2546, 0.1916], ["O", 0.2088, 0.0702, 0.8889], ["O", 0.9374, 0.7725, 0.0167], ["O", 0.436, 0.4518, 0.6129], ["Zr", 0.6782, 0.0849, 0.4451], ["Sc", 0.1284, 0.7945, 0.04], ["O", 0.3117, 0.8044, 0.3524], ["Sc", 0.4281, 0.4297, 0.8153], ["O", 0.1613, 0.3234, 0.451], ["O", 0.0781, 0.2521, 0.9572]]}, "structure_after_r2scan": {"lattice_angstrom": [[11.204, 0.006, -0.034], [0.006, 10.858, 0.104], [-0.034, 0.104, 11.016]], "sites_fractional": [["O", 0.2999, 0.4821, 0.1497], ["O", 0.1337, 0.7238, 0.2232], ["O", 0.7499, 0.9054, 0.4049], ["O", 0.3886, 0.9532, 0.7949], ["O", 0.0217, 0.347, 0.7394], ["O", 0.3109, 0.7818, 0.0763], ["Zr", 0.8116, 0.9262, 0.2256], ["Zr", 0.9206, 0.5958, 0.9508], ["Sc", 0.2132, 0.7116, 0.5005], ["O", 0.9624, 0.4308, 0.0264], ["Sc", 0.7237, 0.2815, 0.2119], ["O", 0.1502, 0.8101, 0.8284], ["O", 0.5583, 0.755, 0.4234], ["Zr", 0.0149, 0.3172, 0.3389], ["Zr", 0.3957, 0.0919, 0.9258], ["O", 0.0614, 0.4878, 0.2638], ["Sc", 0.6637, 0.6208, 0.2077], ["Zr", 0.1971, 0.9695, 0.7328], ["O", 0.5864, 0.5091, 0.8261], ["O", 0.2422, 0.4283, 0.8607], ["Sc", 0.7766, 0.4437, 0.4368], ["Sc", 0.4859, 0.8107, 0.0757], ["Sc", 0.4783, 0.6165, 0.5241], ["O", 0.9265, 0.3577, 0.5147], ["O", 0.36, 0.2423, 0.541], ["O", 0.4906, 0.6579, 0.1839], ["Sc", 0.7201, 0.578, 0.7391], ["O", 0.1865, 0.5528, 0.6384], ["O", 0.5712, 0.7975, 0.9189], ["O", 0.5163, 0.0329, 0.3717], ["Sc", 0.6514, 0.1087, 0.0209], ["O", 0.0184, 0.9667, 0.6827], ["O", 0.7528, 0.601, 0.0461], ["O", 0.8658, 0.806, 0.5926], ["Zr", 0.2156, 0.1391, 0.4759], ["O", 0.3249, 0.1843, 0.0776], ["Sc", 0.6629, 0.4409, 0.9783], ["O", 0.1111, 0.9596, 0.1242], ["O", 0.8378, 0.1896, 0.7677], ["Sc", 0.1516, 0.1286, 0.0792], ["O", 0.8201, 0.0778, 0.5637], ["O", 0.7961, 0.633, 0.3472], ["O", 0.6214, 0.4387, 0.1681], ["Zr", 0.727, 0.735, 0.4953], ["Sc", 0.9929, 0.5132, 0.6199], ["Sc", 0.4359, 0.8885, 0.4639], ["Sc", 0.426, 0.114, 0.23], ["O", 0.3724, 0.6358, 0.8173], ["O", 0.8104, 0.5592, 0.5815], ["O", 0.3179, 0.0083, 0.5767], ["Zr", 0.906, 0.3013, 0.8996], ["O", 0.2603, 0.0635, 0.3149], ["Sc", 0.1297, 0.438, 0.1058], ["Sc", 0.4465, 0.3744, 0.1446], ["O", 0.6074, 0.6948, 0.6453], ["O", 0.7781, 0.1018, 0.2758], ["O", 0.4293, 0.291, 0.3148], ["O", 0.5806, 0.1033, 0.8485], ["O", 0.0279, 0.1288, 0.4459], ["O", 0.3724, 0.2274, 0.7926], ["O", 0.6006, 0.4983, 0.4466], ["O", 0.8531, 0.3826, 0.2842], ["Sc", 0.4757, 0.7793, 0.7625], ["Sc", 0.9633, 0.2007, 0.6234], ["O", 0.1282, 0.8805, 0.4858], ["O", 0.6768, 0.2758, 0.3951], ["O", 0.9621, 0.8638, 0.3133], ["O", 0.3216, 0.5704, 0.423], ["Zr", 0.7165, 0.055, 0.7255], ["O", 0.78, 0.9906, 0.0521], ["Sc", 0.7486, 0.814, 0.9701], ["Zr", 0.5153, 0.3285, 0.4712], ["O", 0.7979, 0.9291, 0.8181], ["Zr", 0.196, 0.6082, 0.8213], ["O", 0.0435, 0.628, 0.4744], ["O", 0.3699, 0.7589, 0.5952], ["O", 0.4859, 0.0015, 0.0706], ["O", 0.8136, 0.4563, 0.8511], ["Sc", 0.1574, 0.8997, 0.2969], ["O", 0.0045, 0.6208, 0.7732], ["O", 0.5837, 0.9702, 0.6114], ["Sc", 0.9889, 0.652, 0.3101], ["O", 0.4936, 0.3611, 0.9726], ["Sc", 0.3153, 0.6524, 0.2261], ["O", 0.8031, 0.702, 0.8332], ["O", 0.5705, 0.1991, 0.1553], ["O", 0.1494, 0.1545, 0.662], ["O", 0.7577, 0.2685, 0.0172], ["O", 0.1152, 0.6064, 0.9916], ["Sc", 0.1781, 0.2615, 0.812], ["Sc", 0.9543, 0.9407, 0.4987], ["Sc", 0.9383, 0.8168, 0.7604], ["Sc", 0.4493, 0.1121, 0.6594], ["O", 0.594, 0.2001, 0.5888], ["Sc", 0.2728, 0.432, 0.5342], ["O", 0.6864, 0.8062, 0.1594], ["O", 0.0945, 0.2601, 0.1895], ["O", 0.2138, 0.0671, 0.8913], ["O", 0.9386, 0.7744, 0.0129], ["O", 0.4377, 0.4495, 0.6145], ["Zr", 0.6786, 0.0829, 0.4417], ["Sc", 0.1295, 0.7958, 0.0402], ["O", 0.3121, 0.8064, 0.3555], ["Sc", 0.4262, 0.4323, 0.8169], ["O", 0.1632, 0.3242, 0.4474], ["O", 0.0646, 0.2278, 0.9495]]}, "run_times": ["r²SCAN and HSE06 on the channel's crystal in our DFT code (8 atoms): 118 s on 16 vCPUs (AMD EPYC).", "melt, quench and vibrations of the glass with PET-MAD, 6 runs (106 atoms): 1,448 to 1,593 s each on 4 vCPUs (AMD EPYC, Intel Xeon).", "r²SCAN relaxation of the glass in our DFT code, 6 runs (106 atoms): 140 to 406 s each on 16 vCPUs (AMD EPYC, Intel Xeon).", "levels of the glass in our DFT code, once with HSE06 and twice with dielectric-dependent PBE0, 6 runs (106 atoms): 230 to 471 s each on 16 vCPUs (AMD EPYC, Intel Xeon).", "melt and quench of the insulator on the channel with PET-MAD, 10 runs (251 atoms): 441 to 1,296 s each on 16 vCPUs (AMD EPYC, Intel Xeon).", "r²SCAN relaxation of the stack in our DFT code, 10 runs (251 atoms): 242 to 664 s each on 16 vCPUs (AMD EPYC, Intel Xeon)."]}